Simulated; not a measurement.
{"formula": "CsCl", "space_group": "Pm-3m", "property": "the elastic constants, and the bulk, shear and Young's moduli, in HSE06", "method": {"name": "small strains in HSE06, starting from the crystal as relaxed in HSE06", "program": "dft", "run_in": "HSE06", "as_run": ["The DFT code strained the relaxed crystal in HSE06. Its stresses are corrected for a coarse k-mesh by runs of r²SCAN."], "in_general": "The crystal is relaxed in HSE06, with D3 dispersion if its ground state is in HSE06+D3 or has layers, chains or molecules, and strained slightly along each independent direction, in its magnetic order. Each cell's atoms are relaxed on a coarse k-mesh, and r²SCAN's change of stress on a fine one corrects for that, except in magnetic, correlated or nearly gapless insulators. The moduli are Hill's means at 0 K. The DFT code relaxes the crystal and each strained cell's atoms, and gives the stresses. Our own scripts combine them and fit the constants."}, "notes": ["The DFT code strained the relaxed crystal in HSE06. Its stresses are corrected for a coarse k-mesh by runs of r²SCAN."], "structure": {"cell": {"a": 4.175}, "sites": [["Cs", "1a", 0, 0, 0], ["Cl", "1b", 0.5, 0.5, 0.5]], "relaxed_in": "HSE06", "starting_structure": "a measured one from the Crystallography Open Database"}, "values": {"bulk_modulus_in_HSE06_in_GPa": 16, "shear_modulus_in_HSE06_in_GPa": 8, "Young's_modulus_in_HSE06_in_GPa": 21}, "notes_on_the_results": {"notes": ["Elastic constants in GPa (atoms relaxed under strains of about 1%): C₁₁ = 34.4, C₁₂ = 6.3, C₄₄ = 5.9.", "A polycrystal, by Hill's mean: bulk modulus 15.6 GPa, shear modulus 8.4 GPa, Young's modulus 21.4 GPa, Poisson's ratio 0.27.", "Held at the hybrid's lattice and not its own, and with its atoms relaxed, r²SCAN gives a bulk modulus of 16.1 GPa and a shear modulus of 9.6 GPa."]}, "run_times": {"this_calculation": ["r²SCAN relaxation in a fixed cell for the elastic constants, 3 runs (2 atoms, 256 k-points, 1 step): 2 to 11 s each on 4 vCPUs (Intel Xeon), summing to 16 s.", "HSE06 relaxation in a fixed cell for the elastic constants, 2 runs (2 atoms, 54 k-points, 1 step): 8 to 9 s each on 16 vCPUs (Intel Xeon).", "r²SCAN single point for the elastic constants, 4 runs (2 atoms): from 1 s (54 k-points) to 5 s (256 k-points) on 4 vCPUs, summing to 8 s.", "Together these used 6.1 vCPU-minutes."]}}